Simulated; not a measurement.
{"formula": "V4Ni2C", "space_group": "Fd-3m", "property": "relaxed structure and formation energy", "method": {"name": "r²SCAN", "program": "dft", "known_error": "On magnetic metals in our tests, it missed measured formation enthalpies by 0.08 eV per atom and volumes by 2% on average. Its competing phases and elements may have used any of our builds. Put on one zero, their energies agreed within 0.13 meV per atom in nine of ten, but about one magnetic run in fifty ended in another state."}, "notes": ["A learned potential took the relaxation's first steps, and DFT finished it. No distortion of lower symmetry was looked for, except any that an order of spins or orbitals brings, so the crystal may be unstable against one.", "The hull is built from a list of measured and predicted phases of these elements, in the same method. Most of those were relaxed by a learned potential and then loosely by DFT, which in a few left the potential's cell as it was.", "In our tests the cohesive energies of 22 transition metals missed by 0.4 eV per atom on average, and a compound carries its elements' errors in proportion.", "A label such as V1 counts that element's sites, in the structure's order.", "The formation energy is relative to bcc V, ferromagnetic fcc Ni and graphite.", "Our list of phases has no other structure of this formula, so none was compared.", "r²SCAN can give a metal moments that are too large, or that the real one lacks, and can choose the wrong order."], "caution": "Some of these results are doubtful; see the notes after them.", "values": {"formation_energy_eV_per_atom": -0.376, "energy_above_hull_meV_per_atom": 0, "cohesive_energy_eV_per_atom": 5.46, "band_gap_eV": 0.0, "states_at_fermi_level_per_eV_per_atom": 0.25, "unenhanced_sommerfeld_coefficient_mJ_per_K2_per_mol_of_atoms": 0.58, "density_g_per_cm3": 6.9, "volume_Å3_per_atom": 11.45, "magnetic_order": "antiferromagnetic", "kind_of_order_is_decided_in_this_method": false, "net_moment_μB_per_formula_unit": 0.0, "dimensions_of_bonding": 3, "is_polar": false, "nearest_neighbours_Å": {"V–C": 2.02, "V–Ni": 2.35}, "neighbours": {"V1": "6 Ni at 2.35 Å and 6 V at 2.83 Å [icosahedron]", "V2": "2 C at 2.02 Å (143° apart), 4 Ni (2 at 2.58 and 2 at 2.84 Å) and 10 V (4 at 2.82, 2 at 2.83 and 4 at 2.90 Å)", "Ni": "9 V (3 at 2.35, 3 at 2.58 and 3 at 2.84 Å) and 3 Ni at 2.54 Å", "C": "6 V at 2.02 Å [CV₆ octahedron]"}, "lowest_mixture_of_other_formulas": [{"formula": "V2C", "space_group": "Pnma", "share_of_atoms": 0.429, "formation_energy_eV_per_atom": -0.572, "structure_is_by_analogy": true}, {"formula": "V3Ni2", "space_group": "P2/m", "share_of_atoms": 0.357, "formation_energy_eV_per_atom": -0.192, "structure_is_from": "the Materials Project"}, {"formula": "VNi2", "space_group": "Immm", "share_of_atoms": 0.214, "formation_energy_eV_per_atom": -0.226, "structure_is_from": "the Materials Project"}], "energy_above_that_mixture_meV_per_atom": -13}, "structure": {"origin_choice": 2, "cell": {"a": 10.866}, "sites": [["V", "16c", 0, 0, 0], ["V", "48f", 0.4413, 0.125, 0.125], ["Ni", "32e", 0.2077, 0.2077, 0.2077], ["C", "16d", 0.5, 0.5, 0.5]], "relaxed_in": "r²SCAN", "before_relaxation": {"source": "a calculated one from the Alexandria database", "space_group": "Fd-3m", "origin_choice": 2, "cell": {"a": 10.918}, "sites": [["V", "16c", 0, 0, 0], ["V", "48f", 0.4433, 0.125, 0.125], ["Ni", "32e", 0.2072, 0.2072, 0.2072], ["C", "16d", 0.5, 0.5, 0.5]]}}, "notes_on_the_results": {"notes": ["The states at the Fermi level are averaged over about 0.1 eV. Its bands overlap so little that this average may be what gives it most of them, so they and the Sommerfeld coefficient are only rough.", "The V₂C in the mixture lies 9 meV per atom below a measured form, which is in space group Pbcn (COD 1533881).", "The relaxed crystal is itself among the listed phases, one built by analogy with a form of Nb₄Ni₂C.", "The magnetic order is undecided, since the lowest states are too close to rank with confidence.", "In its magnetic order, a distortion shifts atoms by up to 0.04 Å, which is averaged out in the structure that is given.", "It has no gap, as the valence and conduction bands overlap, by at least 0.10 eV."]}, "run_times": {"relaxation_and_ground_state": ["The learned potential PET-OMat, first guess at the structure, which DFT may not use (28 atoms): 6 s on 4 vCPUs (Intel Xeon).", "r²SCAN single point, 2 runs (28 atoms): 13 s (5×5×5 k-mesh, light settings) and 16 s (3×3×3 k-mesh, spin-polarised) on 4 vCPUs (Intel Xeon).", "r²SCAN single point, 84 runs (spin-polarised): from 6 s to 2.1 min (both of those: 28 atoms, 5×5×5 k-mesh, light settings) on 16 vCPUs, summing to 49 min.", "r²SCAN relaxation, 3 runs (28 atoms, 5×5×5 k-mesh, spin-polarised, 5 steps): 17 s to 3.2 min each on 16 vCPUs (Intel Xeon), summing to 4.3 min.", "r²SCAN single point (28 atoms, 5×5×5 k-mesh, spin-polarised, light settings): 65 s on 16 vCPUs (Intel Xeon).", "r²SCAN single point with band energies, 3 runs (28 atoms, 7×7×7 k-mesh, spin-polarised): from 62 s (bands at 29 k-points) to 2.1 min (bands at 101 k-points) on 16 vCPUs (Intel Xeon), summing to 4.8 min.", "Together these used 16 vCPU-hours."]}}